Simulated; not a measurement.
{"formula": "Nb4AuC2Se", "space_group": "P-6m2", "property": "relaxed structure and formation energy", "method": {"name": "r²SCAN", "program": "dft", "known_error": "On alloys and other crystals with few anions or none in our tests, it missed measured formation enthalpies by 0.05 eV per atom and volumes by 1.5% on average. Its competing phases and elements may have used any of our builds. Put on one zero, their energies agreed within 0.13 meV per atom in nine of ten, but about one magnetic run in fifty ended in another state."}, "notes": ["A learned potential took the relaxation's first steps, and DFT finished it. No distortion of lower symmetry was looked for, except any that an order of spins or orbitals brings, so the crystal may be unstable against one.", "The values with spin–orbit coupling rest on a further run, with no atom moved. All the others leave it out.", "The hull is built from a list of measured and predicted phases of these elements, in the same method. Most of those were relaxed by a learned potential and then loosely by DFT, which in a few left the potential's cell as it was.", "In our tests the cohesive energies of 22 transition metals missed by 0.4 eV per atom on average, and a compound carries its elements' errors in proportion.", "The states at the Fermi level are averaged over about 0.1 eV.", "A label such as Nb1 counts that element's sites, in the structure's order.", "Our list of phases has no other structure of this formula, so none was compared."], "structure": {"cell": {"a": 3.288, "c": 12.697}, "sites": [["Nb", "2g", 0, 0, 0.3487], ["Nb", "2h", "1/3", "2/3", 0.1724], ["Au", "1a", 0, 0, 0], ["C", "2i", "2/3", "1/3", 0.2576], ["Se", "1d", "1/3", "2/3", 0.5]], "relaxed_in": "r²SCAN", "before_relaxation": {"source": "a calculated one from the Open Quantum Materials Database", "space_group": "P-6m2", "cell": {"a": 3.281, "c": 12.929}, "sites": [["Nb", "2g", 0, 0, 0.3494], ["Nb", "2h", "1/3", "2/3", 0.1722], ["Au", "1a", 0, 0, 0], ["C", "2i", "2/3", "1/3", 0.2574], ["Se", "1d", "1/3", "2/3", 0.5]]}}, "values": {"formation_energy_eV_per_atom": -0.616, "energy_above_hull_meV_per_atom": 39, "cohesive_energy_eV_per_atom": 6.48, "band_gap_eV": 0.0, "states_at_fermi_level_per_eV_per_atom": 0.46, "unenhanced_sommerfeld_coefficient_mJ_per_K2_per_mol_of_atoms": 1.08, "density_g_per_cm3": 9.38, "volume_Å3_per_atom": 14.86, "magnetic_order": "none", "formation_energy_with_spin_orbit_eV_per_atom": -0.621, "band_gap_with_spin_orbit_eV": 0.0, "states_at_fermi_level_with_spin_orbit_per_eV_per_atom": 0.46, "dimensions_of_bonding": 3, "is_polar": false, "nearest_neighbours_Å": {"Nb–C": 2.18, "Nb–Se": 2.7, "Nb–Au": 2.9}, "neighbours": {"Nb1": "3 C at 2.22 Å, 3 Se at 2.70 Å and 9 Nb (3 at 2.93 and 6 at 3.29 Å) [NbC₃Se₃ octahedron, angles 75 to 95°]", "Nb2": "3 C at 2.18 Å, 3 Au at 2.90 Å and 9 Nb (3 at 2.93 and 6 at 3.29 Å)", "Au": "6 Nb at 2.90 Å and 6 Au at 3.29 Å [anticuboctahedron]", "C": "6 Nb (3 at 2.18 and 3 at 2.22 Å)", "Se": "6 Nb at 2.70 Å"}, "lowest_mixture_of_other_formulas": [{"formula": "Nb2AuC", "space_group": "P6_3/mmc", "share_of_atoms": 0.5, "formation_energy_eV_per_atom": -0.472, "structure_is_from": "our own calculations"}, {"formula": "Nb6C5", "space_group": "C2/m", "share_of_atoms": 0.258, "formation_energy_eV_per_atom": -0.699, "structure_is_from": "the Materials Project"}, {"formula": "Nb3Se4", "space_group": "P6_3/m", "share_of_atoms": 0.219, "formation_energy_eV_per_atom": -1.028, "structure_is_from": "the Materials Project"}, {"formula": "Nb2C", "space_group": "Pnma", "share_of_atoms": 0.023, "formation_energy_eV_per_atom": -0.591, "structure_is_from": "the Materials Project"}], "energy_above_that_mixture_meV_per_atom": 39}, "notes_on_the_results": {"notes": ["Through its 3 C and 3 Se, Nb1 shares a face with 1 Nb, edges with 9 Nb, and corners with 9 Nb (Nb–C/Se–Nb 139 to 178°). Through its 3 C, Nb2 shares edges with 3 Nb, and corners with 9 Nb (Nb–C–Nb 98 to 178°). That count leaves out Au.", "The formation energy is relative to bcc Nb, fcc Au, graphite and trigonal Se.", "No lower state came from starting with parallel spins."]}, "run_times": {"relaxation_and_ground_state": ["The learned potential PET-MAD, first guess at the structure, which DFT may not use (8 atoms): 13 s on 4 vCPUs (AMD EPYC).", "r²SCAN single point, 5 runs (8 atoms): from 7 s (363 k-points, light settings) to 18 s (900 k-points) on 4 vCPUs, summing to 66 s.", "r²SCAN relaxation (8 atoms, 363 k-points, 5 steps): 15 s on 4 vCPUs (Intel Xeon).", "r²SCAN relaxation (8 atoms, 900 k-points, 5 steps): 14 s on 16 vCPUs (AMD EPYC).", "r²SCAN single point with band energies (8 atoms, 432 k-points, bands at 184 k-points): 29 s on 4 vCPUs (Intel Xeon).", "r²SCAN single point with density of states (8 atoms, 243 k-points, 1,944-point k-mesh for the density of states): 17 s on 4 vCPUs (Intel Xeon).", "r²SCAN+SOC single point with density of states (8 atoms, 243 k-points, 1,944-point k-mesh for the density of states): 27 s on 16 vCPUs (AMD EPYC).", "Together these used 20 vCPU-minutes."]}}